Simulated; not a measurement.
{"step": "SiCl3OC(CH3)(CHC(CH3)(O))* → acac* + SiCl3*", "abbreviations": {"acac": "acetylacetonate, C5H7O2"}, "face": "ScSi(010)", "about": "Part of a network of reactions for the thermal atomic layer deposition of ScSi on itself. The slab was cut from the crystal at rev-vdW-DF2's lattice (a = 3.975, b = 9.870, c = 3.658 Å), and is 7.6 Å thick, with its lowest 50% of atoms held and Sc and Si outermost. In rev-vdW-DF2 it had the lowest surface energy of 26 endings of 9 low-index faces that aren't polar, each in its smallest cell, at chemical potentials midway between those of the film's equilibria with its two neighbouring solids. In rev-vdW-DF2's tests of this slab with Cl, CO and an adatom, a finer k-mesh than the energies' moved an energy of adsorption by up to 0.01 eV (0.6%), a wider cell (where the site was the same) by 0.007 eV (0.3%), and more held layers by 0.02 eV (1.1%), where the percentages are of those energies' mean size. Its low work function can bring the program's warning of density in the vacuum, but 7.5 Å more vacuum moved the energies of HN(CH₃)₂, CH₃ and Br by at most 0.001 eV (0.1% of their binding).", "method": "Plane-wave PAW DFT in our DFT code. rev-vdW-DF2 made the structures and vibrations, from starts that learned potentials proposed, and r²SCAN+rVV10, optB88-vdW and RPBE are single points on those structures. optB88-vdW is close kin to rev-vdW-DF2, so their agreement shows little, and RPBE has no dispersion, so it binds large fragments too weakly. A star marks what is adsorbed. Each fragment is alone in its cell on a clean face, where a film that grows is crowded and rough. Energies are electronic, with no zero-point energy unless they say so. The slab is Sc44Si44, with its lowest 44 atoms held, in a cell of 1.60 nm² by 25 Å, with a dipole correction. Its k-mesh is 2×2 shifted for structures and 2×2 shifted for energies, which are extrapolated from a Gaussian smearing of 0.2 eV. Each energy had a search for lower electronic states. rev-vdW-DF2's also tested for a magnet, and the other methods have spin only where it found one. Wavenumbers are with the slab held still, so by the reduced mass the stretch of a bond to one of its atoms is too low, by up to about half where that atom is much the lighter. Reactants and products are each at their lowest found, and apart, from runs that aren't among those timed here. For a metal complex that any cycle doses, a whole silane, H2, O2, O3 and N2O, that is only among the forms in which it lands from the gas. Free molecules and solids were relaxed in rev-vdW-DF2 too, in cells and meshes of their own, and each method has one cutoff for them and the slab. Atoms count as bonded within 1.22 times the sum of their covalent radii plus 0.1 Å, and hollows of different stacking aren't told apart.", "search": "The learned potential PET-MAD began 36 scans and 80 guesses with the bonds half made, and refined the lowest. Another learned potential climbed from 32 copies of the lowest tops. DFT tried 4 of the lowest paths, and a lower one may exist. Moves between sites and conformers are taken to be faster than the step. One calculator jumped between all these structures, which is the likely cause of any warning on its trajectory's energy.", "known_errors": ["Against 15 barriers of small molecules on Ru, Rh, Ir and NiAl, derived from measurements (three are those of functionals that match molecular beams, one of them RPBE), the mean absolute error was 0.41 eV (46% of the mean size) in rev-vdW-DF2, 0.50 (55%) in r²SCAN+rVV10, 0.35 (39%) in optB88-vdW and 0.16 (18%) in RPBE. On average rev-vdW-DF2 put the 7 from the gas 0.56 eV (77%) too low, the 5 splittings on the surface 0.29 eV (31%) too low and the 3 recombinations 0.28 eV (22%) too high. In rev-vdW-DF2, 29 differences between them of over 0.2 eV (0.87 on average) were 58% off, and 86% had the right sign. So rev-vdW-DF2 missed our pass mark (0.2 eV and 25%, with differences under 50% off and 85% right in sign). RPBE met it. Trends between faces are barely tested. No measured case had a halogen, a precursor or a large ligand, or was on Mo or a silicide.", "A random 162 steps were searched again on PET-MAD alone, about three times as hard and from another seed. In rev-vdW-DF2 its top was over 0.1 eV lower (about 14% of a typical barrier) in 24, and that much higher in 11. Only 10 of the lower ones were converged saddles that lead to the products, and those were at most 0.5 eV lower.", "As a test of the program alone, VASP made r²SCAN+rVV10 single points on the same structures for 1099 steps of smaller fragments without spin. Its barriers differed from our DFT code's by a mean 0.004 eV (0.6% of their mean size), and by at most 0.03."], "outcome": "On the lowest proposed path DFT couldn't converge this step's saddle, so the barrier is only an estimate, which may be too high or too low. The top is no stationary point: DFT relaxed it with its reacting coordinates held where PET-MAD's path was highest, and with springs on any other bond within the adsorbate that was about to part. ", "reaction_energy_eV": {"rev-vdW-DF2": -1.69, "r²SCAN+rVV10": -1.53, "optB88-vdW": -1.68, "RPBE": -1.76, "range": "0.23 eV, 14% of their mean size (0.16 eV without RPBE)", "signs": "agree"}, "in_rev-vdW-DF2": {"apart": {"SiCl3OC(CH3)(CHC(CH3)(O))*": "O to 1 Sc; C to 1 Sc (×2); C to 2 Sc; Cl to 1 Sc (×2)", "acac*": "O to 1 Sc (×2); C to 1 Sc (×2)", "SiCl3*": "Si to 1 Sc; Cl to 1 Sc; Cl to 2 Sc"}, "at_the_top": {"bonds_to_the_slab_Å": {"O6–Sc(s)": [2.06], "C7–Sc(s)": [2.45], "C9–Sc(s)": [2.45, 2.57], "C10–Sc(s)": [2.79], "Cl16–Sc(s)": [2.69], "Cl18–Sc(s)": [2.75]}, "own_bonds_Å": {"C1–C5": 1.51, "C5–O6": 1.32, "C5–C7": 1.4, "C7–C9": 1.48, "C9–C10": 1.52, "C9–O14": 1.5, "O14–Si15": 1.62, "Si15–Cl16": 2.12, "Si15–Cl17": 2.05, "Si15–Cl18": 2.09}, "bader_charge_e": -1.57, "bader_charges_e": {"C1": 0.02, "C5": 0.64, "O6": -1.23, "C7": -0.22, "C9": 0.03, "C10": -0.0, "O14": -1.39, "Si15": 2.87, "Cl16": -0.79, "Cl17": -0.73, "Cl18": -0.77}, "work_function_eV": {"clean": 2.94, "with_it": 3.1}, "d_band_centre_of_the_bonded_atoms_when_clean_eV": 1.38, "largest_move_of_a_slab_atom_Å": 0.32, "structure_Å": "C1 0.00 0.00 3.22; H2 0.39 0.78 2.54; H3 -0.43 0.51 4.10; H4 0.83 -0.64 3.55; C5 -1.09 -0.79 2.53; O6 -2.10 -0.06 2.08; C7 -0.99 -2.18 2.51; H8 -0.09 -2.58 2.98; C9 -1.99 -3.17 2.05; C10 -3.37 -2.95 2.63; H11 -3.39 -3.23 3.70; H12 -4.19 -3.55 2.15; H13 -3.64 -1.89 2.53; O14 -1.65 -4.57 2.46; Si15 -0.47 -5.42 3.19; Cl16 1.56 -5.15 2.66; Cl17 -0.44 -5.09 5.21; Cl18 -0.92 -7.43 2.79; Sc(s) -2.61 0.76 0.26; Sc(s) -0.50 -2.37 0.12; Sc(s) -3.13 -4.33 0.21; Sc(s) 1.99 -5.55 0.03; Sc(s) -0.96 -7.68 0.05"}}, "notes": ["SiCl3OC(CH3)(CHC(CH3)(O))* is taken as it lands from the gas, with no full bond from its Si to the slab. A form with one may be much lower, and may be the one in which it lands on another face.", "Whatever has over nine atoms other than H is in a wider cell than the rest. Each energy is taken against its own cell's clean slab."], "doubts": ["Some of these results are doubtful; see the notes after them."], "notes_on_the_results": {"doubts": ["On PET-MAD the molecule broke as it landed in 13 of 112 tries, so it probably also has a faster way to split than this one."]}, "run_times": ["a search for a fragment's poses with the learned potential PET-MAD (106 atoms): 1,398 s on 16 vCPUs (AMD EPYC).", "a search for a step's saddles with the learned potential PET-MAD (106 atoms): 2,877 s on 16 vCPUs (Intel Xeon).", "rev-vdW-DF2 search for a saddle and its ends in our DFT code, with the learned potential PET-MAD choosing the steps (106 atoms): 3,868 s on 16 vCPUs (AMD EPYC).", "rev-vdW-DF2 relaxation of a slab in our DFT code (88 atoms): 95 s on 16 vCPUs (Intel Xeon).", "rev-vdW-DF2 single point on a slab in our DFT code, with a search for lower electronic states, 3 runs (88 to 106 atoms): 84 to 474 s each on 16 vCPUs (AMD EPYC, Intel Xeon).", "r²SCAN+rVV10 single point on a slab in our DFT code, with a search for lower electronic states, 2 runs (88 to 106 atoms): 126 to 483 s each on 16 vCPUs (AMD EPYC, Intel Xeon).", "optB88-vdW single point on a slab in our DFT code, with a search for lower electronic states, 2 runs (88 to 106 atoms): 34 to 48 s each on 16 vCPUs (AMD EPYC, Intel Xeon).", "RPBE single point on a slab in our DFT code, with a search for lower electronic states, 2 runs (88 to 106 atoms): 42 to 70 s each on 16 vCPUs (AMD EPYC, Intel Xeon).", "searches for saddles and their ends with a learned potential, and not DFT (106 atoms): 9 s on one shared H100.", "rev-vdW-DF2 force constants of an adsorbate by finite differences in our DFT code, 3 runs (106 atoms): 879 to 1,324 s each on 16 vCPUs (AMD EPYC, Intel Xeon)."]}